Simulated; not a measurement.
{"formula": "K2RaSnPo4", "space_group": "I-42m", "property": "Mössbauer parameters", "of": {"nucleus": "119Sn"}, "method": {"name": "r²SCAN+rVV10", "program": "dft", "known_error": "In our tests its isomer shifts missed 27 measured ones by 0.12 mm/s on average, and its splittings were typically a quarter off, and too large for tin(II)."}, "notes": ["The parameters are for atoms at rest. Velocities are for the γ ray of 23.87 keV. The splitting has the sign of eQVzz, for the excited level's tabulated quadrupole moment Q of −132 mb (Stone, IAEA, INDC(NDS)-0833, 2021).", "The isomer shift is against CaSnO₃ or SnO₂, from the density at the nucleus by a straight line that is fitted to the measured shifts of 27 sites. How well it ranks similar crystals hasn't been tested.", "Spin–orbit coupling is left out, which can move the gradients at and beside Sn and Po. In our tests it moved some heavy elements' by next to nothing, and Bi's in Bi₂Se₃ by over half.", "The remaining notes are on the crystal's structure and ground state.", "Nearly all the compounds of Po and Ra from which the hull is built are copies of like elements' compounds, so a missing competing phase is likelier than usual.", "The ground state's two gaps alone don't show whether spin–orbit coupling has inverted the bands.", "Without spin–orbit coupling, the gap in r²SCAN+rVV10 of a compound of Pb, Bi or Po can be far wider than the real one, as it is in PbTe and Bi₂Te₃.", "With spin–orbit coupling a gap in r²SCAN+rVV10 is usually too narrow, unless the bands are inverted, so it needn't be nearer the real one than the gap without."], "values": {"sites": {"Sn": {"isomer_shift_mm_per_s": 1.95, "quadrupole_splitting_mm_per_s": -0.04, "Vzz_1e21_V_per_m2": 0.47, "asymmetry": 0, "Vzz_axis": "along c"}}}, "structure": {"cell": {"a": 8.601, "c": 8.662}, "sites": [["K", "4c", 0, 0.5, 0], ["Ra", "2a", 0, 0, 0], ["Sn", "2b", 0, 0, 0.5], ["Po", "8i", 0.1962, 0.1962, 0.3102]], "relaxed_in": "r²SCAN+rVV10", "starting_structure": "a guess, made by putting other elements into another crystal's structure, with its cell estimated from like compounds, by learned potentials and a fit to DFT's volumes"}, "ground_state": {"method": "r²SCAN+rVV10", "program": "dft", "energy_above_hull_meV_per_atom": 0, "magnetic_order": "none"}, "notes_on_the_results": {"notes": ["By Löwdin's projections, Sn's valence shell holds 1.42 s and 2.33 p electrons, of which the p orbital along the axis of Vzz holds 0.76 electrons, and the two across it 0.78 each on average. These counts move charge from anions to cations, so they compare only between sites with like neighbours, and to about 0.03 electron. In our tests an imbalance of under 0.2 electron followed the gradient poorly. In a few test crystals an s electron was worth about +3.6 mm/s of shift, and a p electron −0.4."]}, "run_times": {"this_property": ["r²SCAN+rVV10 single point with electric field gradients (8 atoms, 5×5×5 k-mesh): 16 s on 4 vCPUs (AMD EPYC).", "r²SCAN+rVV10 single point (8 atoms, 5×5×5 k-mesh): 20 s on 4 vCPUs (AMD EPYC).", "Together these used 2.4 vCPU-minutes."]}}